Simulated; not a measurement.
{"series": "Single H atoms in oxygen vacancies in amorphous In–Ga–Zn oxides with Ga:Zn = 2:1", "what_changes": "In's share of the cations, and the rate of cooling where the members' names differ in it", "about": "These values are gathered from the members' own records, and the series may have further members that aren't given here. A pair of members is compared in the methods that have both. The methods disagree on it if two put it in opposite orders, each by more than any stated margin, and it's otherwise too close to tell if one is within that margin. Signs are counted likewise. A percentage is null where the mean size is within the margin. Agreement between methods doesn't show that they're right.", "quantities": [{"quantity": "the share of sites that aren't at charge +1 with the Fermi level at the conduction edge, before any hop, in %", "methods_and_checks": ["Plane-wave PAW DFT, in periodic amorphous cells of about 72 metal atoms that a learned potential quenched and r²SCAN relaxed. r²SCAN found the structures, and the hybrids are single points there. DD-PBE0 has 1/ε∞ of exact exchange, and HISS is a double range-separated hybrid. \"HSE06, relaxed\" is no single point, but has each structure converged again in HSE06. At each charge DFT relaxed starting structures about the site, and for a full shell that stayed there a learned potential proposed more. The lowest form at the site was taken, which needn't be the lowest in the cell. Where hops were searched, it then settled, step by step, into any lower minimum that it reaches with its electrons kept, either over less than 0.2 eV or, if that minimum is no hop away, by a way no higher than its lowest hop. Values are for the settled form unless they say otherwise. Only forms with the H on metal were searched, and a hydroxyl beside trapped electrons may lie lower. Further electrons count as the defect's if a metal within 4.2 Å of the H has a good share of them, so their trap may be a new bond beside it. Some starts at −1 moved metals or an O by 1 to 3 Å to make room for one, and how fast such a form arises is unknown. The learned potential followed up only the first round of those starts, and only where that gave a new or lower form. A formation energy has the Fermi level at the conduction edge, counts O from ½O₂ and H from ½H₂ at rest, and has Kumagai and Oba's correction for a charge's images. A level (q/q′) is the Fermi level at which those charges tie. Levels are counted from the same method's conduction edge in the perfect cell, with its atoms at rest, so a negative one is in the gap and a positive one in the band. A site that traps nothing in r²SCAN counts as a donor in the hybrids too, in which no search was made. From each method's conduction edge, 29 levels lay on average 0.57 eV higher in r²SCAN than in the RPA with G₀W₀'s edge, and 0.40 higher in HSE06 (19 and 14% of G₀W₀'s gap). DD-PBE0's and HISS's differed from the RPA's by 2 and 5% of it (root mean squares), though their gaps are 17% wider. In a larger sample r²SCAN's offset from the RPA was about 60% greater in Ga₂O₃ than in In-rich films, and HSE06's 35% (from seven and eight levels), so both probably understate a fall in levels with Ga. Shallow forms may ionise in a larger cell, and are commonest in films with little Ga. We found no measured thermodynamic level or formation energy of this defect in an amorphous film, so those and their trends with composition are unchecked. In crystalline ZnO, r²SCAN makes H on an O site a shallow donor, as is observed. Five of hydrogen's harmonic wavenumbers in crystalline ZnO and In₂O₃ were 5.3% from measured ones in r²SCAN (root mean square, with the stretches' anharmonicity taken out), which just misses our bar of 5%. This defect's two were 8% low and 5% high. HSE06's gap of amorphous InGaZnO₄ is 21% under measured ones, and DD-PBE0's and HISS's are 8 to 9% over."], "members": [{"member": "In:Ga:Zn = 0:2:1, cooled at 10 K/ps", "note": "Of 24 sites.", "r²SCAN": 0.0, "DD-PBE0": 92.0, "HISS": 67.0}, {"member": "In:Ga:Zn = 1:2:1, cooled at 10 K/ps", "note": "Of 24 sites.", "r²SCAN": 4.0, "HSE06": 4.0, "DD-PBE0": 33.0, "HISS": 29.0}, {"member": "In:Ga:Zn = 3:2:1, cooled at 10 K/ps", "note": "Of 24 sites.", "r²SCAN": 0.0, "HSE06": 0.0, "DD-PBE0": 4.0, "HISS": 4.0}]}, {"quantity": "the mean over sites of the level (+1/−1) from the conduction edge, in eV", "methods_and_checks": ["Plane-wave PAW DFT, in periodic amorphous cells of about 72 metal atoms that a learned potential quenched and r²SCAN relaxed. r²SCAN found the structures, and the hybrids are single points there. DD-PBE0 has 1/ε∞ of exact exchange, and HISS is a double range-separated hybrid. \"HSE06, relaxed\" is no single point, but has each structure converged again in HSE06. At each charge DFT relaxed starting structures about the site, and for a full shell that stayed there a learned potential proposed more. The lowest form at the site was taken, which needn't be the lowest in the cell. Where hops were searched, it then settled, step by step, into any lower minimum that it reaches with its electrons kept, either over less than 0.2 eV or, if that minimum is no hop away, by a way no higher than its lowest hop. Values are for the settled form unless they say otherwise. Only forms with the H on metal were searched, and a hydroxyl beside trapped electrons may lie lower. Further electrons count as the defect's if a metal within 4.2 Å of the H has a good share of them, so their trap may be a new bond beside it. Some starts at −1 moved metals or an O by 1 to 3 Å to make room for one, and how fast such a form arises is unknown. The learned potential followed up only the first round of those starts, and only where that gave a new or lower form. A formation energy has the Fermi level at the conduction edge, counts O from ½O₂ and H from ½H₂ at rest, and has Kumagai and Oba's correction for a charge's images. A level (q/q′) is the Fermi level at which those charges tie. Levels are counted from the same method's conduction edge in the perfect cell, with its atoms at rest, so a negative one is in the gap and a positive one in the band. A site that has no such form, as one that traps nothing, has no value. Two sites of a cell that give the same values, as where they lead to one form, count once. The methods share their sites, so they can agree on a difference that is only the sites' scatter, and the margin is only about one standard error of a difference. From each method's conduction edge, 29 levels lay on average 0.57 eV higher in r²SCAN than in the RPA with G₀W₀'s edge, and 0.40 higher in HSE06 (19 and 14% of G₀W₀'s gap). DD-PBE0's and HISS's differed from the RPA's by 2 and 5% of it (root mean squares), though their gaps are 17% wider. In a larger sample r²SCAN's offset from the RPA was about 60% greater in Ga₂O₃ than in In-rich films, and HSE06's 35% (from seven and eight levels), so both probably understate a fall in levels with Ga. Shallow forms may ionise in a larger cell, and are commonest in films with little Ga. We found no measured thermodynamic level or formation energy of this defect in an amorphous film, so those and their trends with composition are unchecked. In crystalline ZnO, r²SCAN makes H on an O site a shallow donor, as is observed. Five of hydrogen's harmonic wavenumbers in crystalline ZnO and In₂O₃ were 5.3% from measured ones in r²SCAN (root mean square, with the stretches' anharmonicity taken out), which just misses our bar of 5%. This defect's two were 8% low and 5% high. HSE06's gap of amorphous InGaZnO₄ is 21% under measured ones, and DD-PBE0's and HISS's are 8 to 9% over."], "members": [{"member": "In:Ga:Zn = 0:2:1, cooled at 10 K/ps", "note": "Over 24 of 24 sites, with a standard error of about 0.04. At 1 of the film's sites the form at charge −1 lies over 1 eV above another trap that its search found, and such sites raise the mean.", "r²SCAN": 0.41, "HSE06": 0.16, "DD-PBE0": -0.36, "HISS": -0.13, "HSE06, relaxed": 0.14}, {"member": "In:Ga:Zn = 1:2:1, cooled at 10 K/ps", "note": "Over 23 of 24 sites, with a standard error of about 0.07. At 7 of those 23 sites it rests on a form that is shallow in r²SCAN, with a filled level over the conduction edge or within 0.3 eV of it, and half or more of such forms ionised in a larger cell.", "r²SCAN": 0.71, "HSE06": 0.5, "DD-PBE0": 0.07, "HISS": 0.21, "HSE06, relaxed": 0.46}, {"member": "In:Ga:Zn = 3:2:1, cooled at 10 K/ps", "note": "Over 24 of 24 sites, with a standard error of about 0.04. At 2 of the film's sites the form at charge −1 lies over 1 eV above another trap that its search found, and such sites raise the mean. At 12 of those 24 sites it rests on a form that is shallow in r²SCAN, with a filled level over the conduction edge or within 0.3 eV of it, and half or more of such forms ionised in a larger cell.", "r²SCAN": 0.91, "HSE06": 0.71, "DD-PBE0": 0.35, "HISS": 0.41, "HSE06, relaxed": 0.67}], "agreement": {"margin": 0.09, "all methods": {"on_each_member's_sign": {"agree": 1, "disagree": 1, "too_close_to_tell": 1}, "on_each_pair's_order": {"agree": 3, "disagree": 0}}, "HSE06 against r²SCAN": {"on_each_member's_sign": {"agree": 3, "disagree": 0}, "on_each_pair's_order": {"agree": 3, "disagree": 0}, "mean_difference": -0.22, "mean_absolute_difference_as_percent_of_the_mean_size": 32.5, "mean_absolute_difference_in_changes_between_members_as_percent_of_their_mean_size": 10.0}, "DD-PBE0 against r²SCAN": {"on_each_member's_sign": {"agree": 1, "disagree": 1, "too_close_to_tell": 1}, "on_each_pair's_order": {"agree": 3, "disagree": 0}, "mean_difference": -0.657, "mean_absolute_difference_as_percent_of_the_mean_size": 97.0, "mean_absolute_difference_in_changes_between_members_as_percent_of_their_mean_size": 42.0}, "HISS against r²SCAN": {"on_each_member's_sign": {"agree": 2, "disagree": 1}, "on_each_pair's_order": {"agree": 3, "disagree": 0}, "mean_difference": -0.513, "mean_absolute_difference_as_percent_of_the_mean_size": 75.9, "mean_absolute_difference_in_changes_between_members_as_percent_of_their_mean_size": 8.0}, "HSE06, relaxed against r²SCAN": {"on_each_member's_sign": {"agree": 3, "disagree": 0}, "on_each_pair's_order": {"agree": 3, "disagree": 0}, "mean_difference": -0.253, "mean_absolute_difference_as_percent_of_the_mean_size": 37.4, "mean_absolute_difference_in_changes_between_members_as_percent_of_their_mean_size": 6.0}}}, {"quantity": "the mean over sites of the level (+1/−1) from the conduction edge once each charge has made the most downhill of its lowest few hops, if any, in eV", "methods_and_checks": ["Plane-wave PAW DFT, in periodic amorphous cells of about 72 metal atoms that a learned potential quenched and r²SCAN relaxed. r²SCAN found the structures, and the hybrids are single points there. DD-PBE0 has 1/ε∞ of exact exchange, and HISS is a double range-separated hybrid. \"HSE06, relaxed\" is no single point, but has each structure converged again in HSE06. At each charge DFT relaxed starting structures about the site, and for a full shell that stayed there a learned potential proposed more. The lowest form at the site was taken, which needn't be the lowest in the cell. Where hops were searched, it then settled, step by step, into any lower minimum that it reaches with its electrons kept, either over less than 0.2 eV or, if that minimum is no hop away, by a way no higher than its lowest hop. Values are for the settled form unless they say otherwise. Only forms with the H on metal were searched, and a hydroxyl beside trapped electrons may lie lower. Further electrons count as the defect's if a metal within 4.2 Å of the H has a good share of them, so their trap may be a new bond beside it. Some starts at −1 moved metals or an O by 1 to 3 Å to make room for one, and how fast such a form arises is unknown. The learned potential followed up only the first round of those starts, and only where that gave a new or lower form. A formation energy has the Fermi level at the conduction edge, counts O from ½O₂ and H from ½H₂ at rest, and has Kumagai and Oba's correction for a charge's images. A level (q/q′) is the Fermi level at which those charges tie. Levels are counted from the same method's conduction edge in the perfect cell, with its atoms at rest, so a negative one is in the gap and a positive one in the band. A site that has no such form, as one that traps nothing, has no value. Two sites of a cell that give the same values, as where they lead to one form, count once. The methods share their sites, so they can agree on a difference that is only the sites' scatter, and the margin is only about one standard error of a difference. From each method's conduction edge, 29 levels lay on average 0.57 eV higher in r²SCAN than in the RPA with G₀W₀'s edge, and 0.40 higher in HSE06 (19 and 14% of G₀W₀'s gap). DD-PBE0's and HISS's differed from the RPA's by 2 and 5% of it (root mean squares), though their gaps are 17% wider. In a larger sample r²SCAN's offset from the RPA was about 60% greater in Ga₂O₃ than in In-rich films, and HSE06's 35% (from seven and eight levels), so both probably understate a fall in levels with Ga. Shallow forms may ionise in a larger cell, and are commonest in films with little Ga. We found no measured thermodynamic level or formation energy of this defect in an amorphous film, so those and their trends with composition are unchecked. In crystalline ZnO, r²SCAN makes H on an O site a shallow donor, as is observed. Five of hydrogen's harmonic wavenumbers in crystalline ZnO and In₂O₃ were 5.3% from measured ones in r²SCAN (root mean square, with the stretches' anharmonicity taken out), which just misses our bar of 5%. This defect's two were 8% low and 5% high. HSE06's gap of amorphous InGaZnO₄ is 21% under measured ones, and DD-PBE0's and HISS's are 8 to 9% over."], "members": [{"member": "In:Ga:Zn = 0:2:1, cooled at 10 K/ps", "note": "Over 24 of 24 sites, with a standard error of about 0.04. At 1 of the film's sites the form at charge −1 lies over 1 eV above another trap that its search found, and such sites raise the mean.", "r²SCAN": 0.45, "HSE06": 0.21, "DD-PBE0": -0.32, "HISS": -0.1, "HSE06, relaxed": 0.18}, {"member": "In:Ga:Zn = 1:2:1, cooled at 10 K/ps", "note": "Over 23 of 24 sites, with a standard error of about 0.06. At 7 of those 23 sites it rests on a form that is shallow in r²SCAN, with a filled level over the conduction edge or within 0.3 eV of it, and half or more of such forms ionised in a larger cell.", "r²SCAN": 0.8, "HSE06": 0.61, "DD-PBE0": 0.18, "HISS": 0.31, "HSE06, relaxed": 0.58}, {"member": "In:Ga:Zn = 3:2:1, cooled at 10 K/ps", "note": "Over 24 of 24 sites, with a standard error of about 0.04. At 2 of the film's sites the form at charge −1 lies over 1 eV above another trap that its search found, and such sites raise the mean. At 12 of those 24 sites it rests on a form that is shallow in r²SCAN, with a filled level over the conduction edge or within 0.3 eV of it, and half or more of such forms ionised in a larger cell.", "r²SCAN": 0.97, "HSE06": 0.79, "DD-PBE0": 0.43, "HISS": 0.46, "HSE06, relaxed": 0.75}], "agreement": {"margin": 0.08, "all methods": {"on_each_member's_sign": {"agree": 2, "disagree": 1}, "on_each_pair's_order": {"agree": 3, "disagree": 0}}, "HSE06 against r²SCAN": {"on_each_member's_sign": {"agree": 3, "disagree": 0}, "on_each_pair's_order": {"agree": 3, "disagree": 0}, "mean_difference": -0.203, "mean_absolute_difference_as_percent_of_the_mean_size": 27.5, "mean_absolute_difference_in_changes_between_members_as_percent_of_their_mean_size": 11.5}, "DD-PBE0 against r²SCAN": {"on_each_member's_sign": {"agree": 2, "disagree": 1}, "on_each_pair's_order": {"agree": 3, "disagree": 0}, "mean_difference": -0.643, "mean_absolute_difference_as_percent_of_the_mean_size": 86.9, "mean_absolute_difference_in_changes_between_members_as_percent_of_their_mean_size": 44.2}, "HISS against r²SCAN": {"on_each_member's_sign": {"agree": 2, "disagree": 1}, "on_each_pair's_order": {"agree": 3, "disagree": 0}, "mean_difference": -0.517, "mean_absolute_difference_as_percent_of_the_mean_size": 69.8, "mean_absolute_difference_in_changes_between_members_as_percent_of_their_mean_size": 11.5}, "HSE06, relaxed against r²SCAN": {"on_each_member's_sign": {"agree": 3, "disagree": 0}, "on_each_pair's_order": {"agree": 3, "disagree": 0}, "mean_difference": -0.237, "mean_absolute_difference_as_percent_of_the_mean_size": 32.0, "mean_absolute_difference_in_changes_between_members_as_percent_of_their_mean_size": 9.6}}}, {"quantity": "the mean over sites of the formation energy at charge +1, in eV", "methods_and_checks": ["Plane-wave PAW DFT, in periodic amorphous cells of about 72 metal atoms that a learned potential quenched and r²SCAN relaxed. r²SCAN found the structures, and the hybrids are single points there. DD-PBE0 has 1/ε∞ of exact exchange, and HISS is a double range-separated hybrid. \"HSE06, relaxed\" is no single point, but has each structure converged again in HSE06. At each charge DFT relaxed starting structures about the site, and for a full shell that stayed there a learned potential proposed more. The lowest form at the site was taken, which needn't be the lowest in the cell. Where hops were searched, it then settled, step by step, into any lower minimum that it reaches with its electrons kept, either over less than 0.2 eV or, if that minimum is no hop away, by a way no higher than its lowest hop. Values are for the settled form unless they say otherwise. Only forms with the H on metal were searched, and a hydroxyl beside trapped electrons may lie lower. Further electrons count as the defect's if a metal within 4.2 Å of the H has a good share of them, so their trap may be a new bond beside it. Some starts at −1 moved metals or an O by 1 to 3 Å to make room for one, and how fast such a form arises is unknown. The learned potential followed up only the first round of those starts, and only where that gave a new or lower form. A formation energy has the Fermi level at the conduction edge, counts O from ½O₂ and H from ½H₂ at rest, and has Kumagai and Oba's correction for a charge's images. A level (q/q′) is the Fermi level at which those charges tie. Levels are counted from the same method's conduction edge in the perfect cell, with its atoms at rest, so a negative one is in the gap and a positive one in the band. A site that has no such form, as one that traps nothing, has no value. Two sites of a cell that give the same values, as where they lead to one form, count once. The methods share their sites, so they can agree on a difference that is only the sites' scatter, and the margin is only about one standard error of a difference. From each method's conduction edge, 29 levels lay on average 0.57 eV higher in r²SCAN than in the RPA with G₀W₀'s edge, and 0.40 higher in HSE06 (19 and 14% of G₀W₀'s gap). DD-PBE0's and HISS's differed from the RPA's by 2 and 5% of it (root mean squares), though their gaps are 17% wider. In a larger sample r²SCAN's offset from the RPA was about 60% greater in Ga₂O₃ than in In-rich films, and HSE06's 35% (from seven and eight levels), so both probably understate a fall in levels with Ga. Shallow forms may ionise in a larger cell, and are commonest in films with little Ga. We found no measured thermodynamic level or formation energy of this defect in an amorphous film, so those and their trends with composition are unchecked. In crystalline ZnO, r²SCAN makes H on an O site a shallow donor, as is observed. Five of hydrogen's harmonic wavenumbers in crystalline ZnO and In₂O₃ were 5.3% from measured ones in r²SCAN (root mean square, with the stretches' anharmonicity taken out), which just misses our bar of 5%. This defect's two were 8% low and 5% high. HSE06's gap of amorphous InGaZnO₄ is 21% under measured ones, and DD-PBE0's and HISS's are 8 to 9% over."], "members": [{"member": "In:Ga:Zn = 0:2:1, cooled at 10 K/ps", "note": "Over 24 of 24 sites, with a standard error of about 0.09.", "r²SCAN": 3.77, "HSE06": 3.91, "DD-PBE0": 4.52, "HISS": 4.53, "HSE06, relaxed": 3.93}, {"member": "In:Ga:Zn = 1:2:1, cooled at 10 K/ps", "note": "Over 24 of 24 sites, with a standard error of about 0.07.", "r²SCAN": 3.18, "HSE06": 3.24, "DD-PBE0": 3.72, "HISS": 3.85, "HSE06, relaxed": 3.27}, {"member": "In:Ga:Zn = 3:2:1, cooled at 10 K/ps", "note": "Over 24 of 24 sites, with a standard error of about 0.05.", "r²SCAN": 2.99, "HSE06": 3.01, "DD-PBE0": 3.4, "HISS": 3.65, "HSE06, relaxed": 3.06}], "agreement": {"margin": 0.13, "all methods": {"on_each_member's_sign": {"agree": 3, "disagree": 0}, "on_each_pair's_order": {"agree": 3, "disagree": 0}}, "HSE06 against r²SCAN": {"on_each_member's_sign": {"agree": 3, "disagree": 0}, "on_each_pair's_order": {"agree": 3, "disagree": 0}, "mean_difference": 0.0733, "mean_absolute_difference_as_percent_of_the_mean_size": 2.2, "mean_absolute_difference_in_changes_between_members_as_percent_of_their_mean_size": 15.4}, "DD-PBE0 against r²SCAN": {"on_each_member's_sign": {"agree": 3, "disagree": 0}, "on_each_pair's_order": {"agree": 3, "disagree": 0}, "mean_difference": 0.567, "mean_absolute_difference_as_percent_of_the_mean_size": 17.1, "mean_absolute_difference_in_changes_between_members_as_percent_of_their_mean_size": 43.6}, "HISS against r²SCAN": {"on_each_member's_sign": {"agree": 3, "disagree": 0}, "on_each_pair's_order": {"agree": 3, "disagree": 0}, "mean_difference": 0.697, "mean_absolute_difference_in_changes_between_members_as_percent_of_their_mean_size": 12.8}, "HSE06, relaxed against r²SCAN": {"on_each_member's_sign": {"agree": 3, "disagree": 0}, "on_each_pair's_order": {"agree": 3, "disagree": 0}, "mean_difference": 0.107, "mean_absolute_difference_as_percent_of_the_mean_size": 3.2, "mean_absolute_difference_in_changes_between_members_as_percent_of_their_mean_size": 11.5}}}, {"quantity": "the mean over sites of the formation energy at charge −1, in eV", "methods_and_checks": ["Plane-wave PAW DFT, in periodic amorphous cells of about 72 metal atoms that a learned potential quenched and r²SCAN relaxed. r²SCAN found the structures, and the hybrids are single points there. DD-PBE0 has 1/ε∞ of exact exchange, and HISS is a double range-separated hybrid. \"HSE06, relaxed\" is no single point, but has each structure converged again in HSE06. At each charge DFT relaxed starting structures about the site, and for a full shell that stayed there a learned potential proposed more. The lowest form at the site was taken, which needn't be the lowest in the cell. Where hops were searched, it then settled, step by step, into any lower minimum that it reaches with its electrons kept, either over less than 0.2 eV or, if that minimum is no hop away, by a way no higher than its lowest hop. Values are for the settled form unless they say otherwise. Only forms with the H on metal were searched, and a hydroxyl beside trapped electrons may lie lower. Further electrons count as the defect's if a metal within 4.2 Å of the H has a good share of them, so their trap may be a new bond beside it. Some starts at −1 moved metals or an O by 1 to 3 Å to make room for one, and how fast such a form arises is unknown. The learned potential followed up only the first round of those starts, and only where that gave a new or lower form. A formation energy has the Fermi level at the conduction edge, counts O from ½O₂ and H from ½H₂ at rest, and has Kumagai and Oba's correction for a charge's images. A level (q/q′) is the Fermi level at which those charges tie. Levels are counted from the same method's conduction edge in the perfect cell, with its atoms at rest, so a negative one is in the gap and a positive one in the band. A site that has no such form, as one that traps nothing, has no value. Two sites of a cell that give the same values, as where they lead to one form, count once. The methods share their sites, so they can agree on a difference that is only the sites' scatter, and the margin is only about one standard error of a difference. From each method's conduction edge, 29 levels lay on average 0.57 eV higher in r²SCAN than in the RPA with G₀W₀'s edge, and 0.40 higher in HSE06 (19 and 14% of G₀W₀'s gap). DD-PBE0's and HISS's differed from the RPA's by 2 and 5% of it (root mean squares), though their gaps are 17% wider. In a larger sample r²SCAN's offset from the RPA was about 60% greater in Ga₂O₃ than in In-rich films, and HSE06's 35% (from seven and eight levels), so both probably understate a fall in levels with Ga. Shallow forms may ionise in a larger cell, and are commonest in films with little Ga. We found no measured thermodynamic level or formation energy of this defect in an amorphous film, so those and their trends with composition are unchecked. In crystalline ZnO, r²SCAN makes H on an O site a shallow donor, as is observed. Five of hydrogen's harmonic wavenumbers in crystalline ZnO and In₂O₃ were 5.3% from measured ones in r²SCAN (root mean square, with the stretches' anharmonicity taken out), which just misses our bar of 5%. This defect's two were 8% low and 5% high. HSE06's gap of amorphous InGaZnO₄ is 21% under measured ones, and DD-PBE0's and HISS's are 8 to 9% over."], "members": [{"member": "In:Ga:Zn = 0:2:1, cooled at 10 K/ps", "note": "Over 24 of 24 sites, with a standard error of about 0.07. At 1 of the film's sites the form at charge −1 lies over 1 eV above another trap that its search found, and such sites raise the mean.", "r²SCAN": 4.59, "HSE06": 4.23, "DD-PBE0": 3.79, "HISS": 4.26, "HSE06, relaxed": 4.21}, {"member": "In:Ga:Zn = 1:2:1, cooled at 10 K/ps", "note": "Over 23 of 24 sites, with a standard error of about 0.10. At 7 of those 23 sites it rests on a form that is shallow in r²SCAN, with a filled level over the conduction edge or within 0.3 eV of it, and half or more of such forms ionised in a larger cell.", "r²SCAN": 4.6, "HSE06": 4.24, "DD-PBE0": 3.86, "HISS": 4.28, "HSE06, relaxed": 4.2}, {"member": "In:Ga:Zn = 3:2:1, cooled at 10 K/ps", "note": "Over 24 of 24 sites, with a standard error of about 0.09. At 2 of the film's sites the form at charge −1 lies over 1 eV above another trap that its search found, and such sites raise the mean. At 12 of those 24 sites it rests on a form that is shallow in r²SCAN, with a filled level over the conduction edge or within 0.3 eV of it, and half or more of such forms ionised in a larger cell.", "r²SCAN": 4.8, "HSE06": 4.44, "DD-PBE0": 4.11, "HISS": 4.47, "HSE06, relaxed": 4.39}], "agreement": {"margin": 0.14, "all methods": {"on_each_member's_sign": {"agree": 3, "disagree": 0}, "on_each_pair's_order": {"agree": 2, "disagree": 0, "too_close_to_tell": 1}}, "HSE06 against r²SCAN": {"on_each_member's_sign": {"agree": 3, "disagree": 0}, "on_each_pair's_order": {"agree": 2, "disagree": 0, "too_close_to_tell": 1}, "mean_difference": -0.36, "mean_absolute_difference_as_percent_of_the_mean_size": 7.7, "mean_absolute_difference_in_changes_between_members_as_percent_of_their_mean_size": null}, "DD-PBE0 against r²SCAN": {"on_each_member's_sign": {"agree": 3, "disagree": 0}, "on_each_pair's_order": {"agree": 2, "disagree": 0, "too_close_to_tell": 1}, "mean_difference": -0.743, "mean_absolute_difference_as_percent_of_the_mean_size": 15.9, "mean_absolute_difference_in_changes_between_members_as_percent_of_their_mean_size": null}, "HISS against r²SCAN": {"on_each_member's_sign": {"agree": 3, "disagree": 0}, "on_each_pair's_order": {"agree": 2, "disagree": 0, "too_close_to_tell": 1}, "mean_difference": -0.327, "mean_absolute_difference_as_percent_of_the_mean_size": 7.0, "mean_absolute_difference_in_changes_between_members_as_percent_of_their_mean_size": null}, "HSE06, relaxed against r²SCAN": {"on_each_member's_sign": {"agree": 3, "disagree": 0}, "on_each_pair's_order": {"agree": 2, "disagree": 0, "too_close_to_tell": 1}, "mean_difference": -0.397, "mean_absolute_difference_as_percent_of_the_mean_size": 8.5, "mean_absolute_difference_in_changes_between_members_as_percent_of_their_mean_size": null}}}, {"quantity": "the mean over sites of the trapped electrons' Kohn–Sham level, where it's the highest filled one, at charge −1, from the conduction edge, in eV", "methods_and_checks": ["Plane-wave PAW DFT, in periodic amorphous cells of about 72 metal atoms that a learned potential quenched and r²SCAN relaxed. r²SCAN found the structures, and the hybrids are single points there. DD-PBE0 has 1/ε∞ of exact exchange, and HISS is a double range-separated hybrid. \"HSE06, relaxed\" is no single point, but has each structure converged again in HSE06. At each charge DFT relaxed starting structures about the site, and for a full shell that stayed there a learned potential proposed more. The lowest form at the site was taken, which needn't be the lowest in the cell. Where hops were searched, it then settled, step by step, into any lower minimum that it reaches with its electrons kept, either over less than 0.2 eV or, if that minimum is no hop away, by a way no higher than its lowest hop. Values are for the settled form unless they say otherwise. Only forms with the H on metal were searched, and a hydroxyl beside trapped electrons may lie lower. Further electrons count as the defect's if a metal within 4.2 Å of the H has a good share of them, so their trap may be a new bond beside it. Some starts at −1 moved metals or an O by 1 to 3 Å to make room for one, and how fast such a form arises is unknown. The learned potential followed up only the first round of those starts, and only where that gave a new or lower form. A formation energy has the Fermi level at the conduction edge, counts O from ½O₂ and H from ½H₂ at rest, and has Kumagai and Oba's correction for a charge's images. A level (q/q′) is the Fermi level at which those charges tie. Levels are counted from the same method's conduction edge in the perfect cell, with its atoms at rest, so a negative one is in the gap and a positive one in the band. A site that has no such form, as one that traps nothing, has no value. Two sites of a cell that give the same values, as where they lead to one form, count once. The methods share their sites, so they can agree on a difference that is only the sites' scatter, and the margin is only about one standard error of a difference. From each method's conduction edge, 29 levels lay on average 0.57 eV higher in r²SCAN than in the RPA with G₀W₀'s edge, and 0.40 higher in HSE06 (19 and 14% of G₀W₀'s gap). DD-PBE0's and HISS's differed from the RPA's by 2 and 5% of it (root mean squares), though their gaps are 17% wider. In a larger sample r²SCAN's offset from the RPA was about 60% greater in Ga₂O₃ than in In-rich films, and HSE06's 35% (from seven and eight levels), so both probably understate a fall in levels with Ga. Shallow forms may ionise in a larger cell, and are commonest in films with little Ga. We found no measured thermodynamic level or formation energy of this defect in an amorphous film, so those and their trends with composition are unchecked. In crystalline ZnO, r²SCAN makes H on an O site a shallow donor, as is observed. Five of hydrogen's harmonic wavenumbers in crystalline ZnO and In₂O₃ were 5.3% from measured ones in r²SCAN (root mean square, with the stretches' anharmonicity taken out), which just misses our bar of 5%. This defect's two were 8% low and 5% high. HSE06's gap of amorphous InGaZnO₄ is 21% under measured ones, and DD-PBE0's and HISS's are 8 to 9% over."], "members": [{"member": "In:Ga:Zn = 0:2:1, cooled at 10 K/ps", "note": "Over 24 of 24 sites, with a standard error of about 0.07. It leaves out any site whose level is buried in the valence band in one of these methods, and so may be too shallow.", "r²SCAN": -1.06, "HSE06": -1.83, "DD-PBE0": -3.02, "HISS": -2.47, "HSE06, relaxed": -1.83}, {"member": "In:Ga:Zn = 1:2:1, cooled at 10 K/ps", "note": "Over 23 of 24 sites, with a standard error of about 0.08. It leaves out any site whose level is buried in the valence band in one of these methods, and so may be too shallow. At 7 of those 23 sites it rests on a form that is shallow in r²SCAN, with a filled level over the conduction edge or within 0.3 eV of it, and half or more of such forms ionised in a larger cell.", "r²SCAN": -0.58, "HSE06": -1.23, "DD-PBE0": -2.18, "HISS": -1.79, "HSE06, relaxed": -1.28}, {"member": "In:Ga:Zn = 3:2:1, cooled at 10 K/ps", "note": "Over 24 of 24 sites, with a standard error of about 0.07. It leaves out any site whose level is buried in the valence band in one of these methods, and so may be too shallow. At 12 of those 24 sites it rests on a form that is shallow in r²SCAN, with a filled level over the conduction edge or within 0.3 eV of it, and half or more of such forms ionised in a larger cell.", "r²SCAN": -0.31, "HSE06": -0.89, "DD-PBE0": -1.67, "HISS": -1.43, "HSE06, relaxed": -1.01}], "agreement": {"margin": 0.12, "all methods": {"on_each_member's_sign": {"agree": 3, "disagree": 0}, "on_each_pair's_order": {"agree": 3, "disagree": 0}}, "HSE06 against r²SCAN": {"on_each_member's_sign": {"agree": 3, "disagree": 0}, "on_each_pair's_order": {"agree": 3, "disagree": 0}, "mean_difference": -0.667, "mean_absolute_difference_as_percent_of_the_mean_size": 102.6, "mean_absolute_difference_in_changes_between_members_as_percent_of_their_mean_size": 25.3}, "DD-PBE0 against r²SCAN": {"on_each_member's_sign": {"agree": 3, "disagree": 0}, "on_each_pair's_order": {"agree": 3, "disagree": 0}, "mean_difference": -1.64, "mean_absolute_difference_as_percent_of_the_mean_size": 252.3, "mean_absolute_difference_in_changes_between_members_as_percent_of_their_mean_size": 80.0}, "HISS against r²SCAN": {"on_each_member's_sign": {"agree": 3, "disagree": 0}, "on_each_pair's_order": {"agree": 3, "disagree": 0}, "mean_difference": -1.25, "mean_absolute_difference_as_percent_of_the_mean_size": 191.8, "mean_absolute_difference_in_changes_between_members_as_percent_of_their_mean_size": 38.7}, "HSE06, relaxed against r²SCAN": {"on_each_member's_sign": {"agree": 3, "disagree": 0}, "on_each_pair's_order": {"agree": 3, "disagree": 0}, "mean_difference": -0.723, "mean_absolute_difference_as_percent_of_the_mean_size": 111.3, "mean_absolute_difference_in_changes_between_members_as_percent_of_their_mean_size": 9.3}}}, {"quantity": "the mean over sites of the energy of filling the same site's vacancy from H₂, from charge 0 to +1, for each H and with electrons at the conduction edge, in eV", "methods_and_checks": ["Plane-wave PAW DFT, in periodic amorphous cells of about 72 metal atoms that a learned potential quenched and r²SCAN relaxed. r²SCAN found the structures, and the hybrids are single points there. DD-PBE0 has 1/ε∞ of exact exchange, and HISS is a double range-separated hybrid. \"HSE06, relaxed\" is no single point, but has each structure converged again in HSE06. At each charge DFT relaxed starting structures about the site, and for a full shell that stayed there a learned potential proposed more. The lowest form at the site was taken, which needn't be the lowest in the cell. Where hops were searched, it then settled, step by step, into any lower minimum that it reaches with its electrons kept, either over less than 0.2 eV or, if that minimum is no hop away, by a way no higher than its lowest hop. Values are for the settled form unless they say otherwise. Only forms with the H on metal were searched, and a hydroxyl beside trapped electrons may lie lower. Further electrons count as the defect's if a metal within 4.2 Å of the H has a good share of them, so their trap may be a new bond beside it. Some starts at −1 moved metals or an O by 1 to 3 Å to make room for one, and how fast such a form arises is unknown. The learned potential followed up only the first round of those starts, and only where that gave a new or lower form. A formation energy has the Fermi level at the conduction edge, counts O from ½O₂ and H from ½H₂ at rest, and has Kumagai and Oba's correction for a charge's images. A level (q/q′) is the Fermi level at which those charges tie. Levels are counted from the same method's conduction edge in the perfect cell, with its atoms at rest, so a negative one is in the gap and a positive one in the band. A site that has no such form, as one that traps nothing, has no value. Two sites of a cell that give the same values, as where they lead to one form, count once. The methods share their sites, so they can agree on a difference that is only the sites' scatter, and the margin is only about one standard error of a difference. From each method's conduction edge, 29 levels lay on average 0.57 eV higher in r²SCAN than in the RPA with G₀W₀'s edge, and 0.40 higher in HSE06 (19 and 14% of G₀W₀'s gap). DD-PBE0's and HISS's differed from the RPA's by 2 and 5% of it (root mean squares), though their gaps are 17% wider. In a larger sample r²SCAN's offset from the RPA was about 60% greater in Ga₂O₃ than in In-rich films, and HSE06's 35% (from seven and eight levels), so both probably understate a fall in levels with Ga. Shallow forms may ionise in a larger cell, and are commonest in films with little Ga. We found no measured thermodynamic level or formation energy of this defect in an amorphous film, so those and their trends with composition are unchecked. In crystalline ZnO, r²SCAN makes H on an O site a shallow donor, as is observed. Five of hydrogen's harmonic wavenumbers in crystalline ZnO and In₂O₃ were 5.3% from measured ones in r²SCAN (root mean square, with the stretches' anharmonicity taken out), which just misses our bar of 5%. This defect's two were 8% low and 5% high. HSE06's gap of amorphous InGaZnO₄ is 21% under measured ones, and DD-PBE0's and HISS's are 8 to 9% over."], "members": [{"member": "In:Ga:Zn = 0:2:1, cooled at 10 K/ps", "note": "Over 21 of 24 sites, with a standard error of about 0.08.", "r²SCAN": -0.16, "HSE06": 0.14, "DD-PBE0": 0.62, "HISS": 0.36, "HSE06, relaxed": 0.17}, {"member": "In:Ga:Zn = 1:2:1, cooled at 10 K/ps", "note": "Over 20 of 24 sites, with a standard error of about 0.08.", "r²SCAN": -0.55, "HSE06": -0.3, "DD-PBE0": 0.1, "HISS": -0.1, "HSE06, relaxed": -0.26}, {"member": "In:Ga:Zn = 3:2:1, cooled at 10 K/ps", "note": "Over 20 of 24 sites, with a standard error of about 0.08.", "r²SCAN": -0.72, "HSE06": -0.51, "DD-PBE0": -0.17, "HISS": -0.34, "HSE06, relaxed": -0.47}], "agreement": {"margin": 0.12, "all methods": {"on_each_member's_sign": {"agree": 1, "disagree": 1, "too_close_to_tell": 1}, "on_each_pair's_order": {"agree": 3, "disagree": 0}}, "HSE06 against r²SCAN": {"on_each_member's_sign": {"agree": 2, "disagree": 1}, "on_each_pair's_order": {"agree": 3, "disagree": 0}, "mean_difference": 0.253, "mean_absolute_difference_as_percent_of_the_mean_size": 53.1, "mean_absolute_difference_in_changes_between_members_as_percent_of_their_mean_size": 16.1}, "DD-PBE0 against r²SCAN": {"on_each_member's_sign": {"agree": 1, "disagree": 1, "too_close_to_tell": 1}, "on_each_pair's_order": {"agree": 3, "disagree": 0}, "mean_difference": 0.66, "mean_absolute_difference_as_percent_of_the_mean_size": 138.5, "mean_absolute_difference_in_changes_between_members_as_percent_of_their_mean_size": 41.1}, "HISS against r²SCAN": {"on_each_member's_sign": {"agree": 1, "disagree": 1, "too_close_to_tell": 1}, "on_each_pair's_order": {"agree": 3, "disagree": 0}, "mean_difference": 0.45, "mean_absolute_difference_as_percent_of_the_mean_size": 94.4, "mean_absolute_difference_in_changes_between_members_as_percent_of_their_mean_size": 25.0}, "HSE06, relaxed against r²SCAN": {"on_each_member's_sign": {"agree": 2, "disagree": 1}, "on_each_pair's_order": {"agree": 3, "disagree": 0}, "mean_difference": 0.29, "mean_absolute_difference_as_percent_of_the_mean_size": 60.8, "mean_absolute_difference_in_changes_between_members_as_percent_of_their_mean_size": 14.3}}}, {"quantity": "the mean over sites of the energy of filling the same site's vacancy from H₂, from charge +2 to +1, for each H and with electrons at the conduction edge, in eV", "methods_and_checks": ["Plane-wave PAW DFT, in periodic amorphous cells of about 72 metal atoms that a learned potential quenched and r²SCAN relaxed. r²SCAN found the structures, and the hybrids are single points there. DD-PBE0 has 1/ε∞ of exact exchange, and HISS is a double range-separated hybrid. \"HSE06, relaxed\" is no single point, but has each structure converged again in HSE06. At each charge DFT relaxed starting structures about the site, and for a full shell that stayed there a learned potential proposed more. The lowest form at the site was taken, which needn't be the lowest in the cell. Where hops were searched, it then settled, step by step, into any lower minimum that it reaches with its electrons kept, either over less than 0.2 eV or, if that minimum is no hop away, by a way no higher than its lowest hop. Values are for the settled form unless they say otherwise. Only forms with the H on metal were searched, and a hydroxyl beside trapped electrons may lie lower. Further electrons count as the defect's if a metal within 4.2 Å of the H has a good share of them, so their trap may be a new bond beside it. Some starts at −1 moved metals or an O by 1 to 3 Å to make room for one, and how fast such a form arises is unknown. The learned potential followed up only the first round of those starts, and only where that gave a new or lower form. A formation energy has the Fermi level at the conduction edge, counts O from ½O₂ and H from ½H₂ at rest, and has Kumagai and Oba's correction for a charge's images. A level (q/q′) is the Fermi level at which those charges tie. Levels are counted from the same method's conduction edge in the perfect cell, with its atoms at rest, so a negative one is in the gap and a positive one in the band. A site that has no such form, as one that traps nothing, has no value. Two sites of a cell that give the same values, as where they lead to one form, count once. The methods share their sites, so they can agree on a difference that is only the sites' scatter, and the margin is only about one standard error of a difference. From each method's conduction edge, 29 levels lay on average 0.57 eV higher in r²SCAN than in the RPA with G₀W₀'s edge, and 0.40 higher in HSE06 (19 and 14% of G₀W₀'s gap). DD-PBE0's and HISS's differed from the RPA's by 2 and 5% of it (root mean squares), though their gaps are 17% wider. In a larger sample r²SCAN's offset from the RPA was about 60% greater in Ga₂O₃ than in In-rich films, and HSE06's 35% (from seven and eight levels), so both probably understate a fall in levels with Ga. Shallow forms may ionise in a larger cell, and are commonest in films with little Ga. We found no measured thermodynamic level or formation energy of this defect in an amorphous film, so those and their trends with composition are unchecked. In crystalline ZnO, r²SCAN makes H on an O site a shallow donor, as is observed. Five of hydrogen's harmonic wavenumbers in crystalline ZnO and In₂O₃ were 5.3% from measured ones in r²SCAN (root mean square, with the stretches' anharmonicity taken out), which just misses our bar of 5%. This defect's two were 8% low and 5% high. HSE06's gap of amorphous InGaZnO₄ is 21% under measured ones, and DD-PBE0's and HISS's are 8 to 9% over."], "members": [{"member": "In:Ga:Zn = 0:2:1, cooled at 10 K/ps", "note": "Over 20 of 24 sites, with a standard error of about 0.11.", "r²SCAN": -0.71, "HSE06": -0.92, "DD-PBE0": -1.5, "HISS": -1.37, "HSE06, relaxed": -0.94}, {"member": "In:Ga:Zn = 1:2:1, cooled at 10 K/ps", "note": "Over 19 of 24 sites, with a standard error of about 0.12.", "r²SCAN": -0.54, "HSE06": -0.74, "DD-PBE0": -1.21, "HISS": -1.2, "HSE06, relaxed": -0.77}, {"member": "In:Ga:Zn = 3:2:1, cooled at 10 K/ps", "note": "Over 22 of 24 sites, with a standard error of about 0.09.", "r²SCAN": -0.11, "HSE06": -0.27, "DD-PBE0": -0.66, "HISS": -0.74, "HSE06, relaxed": -0.31}], "agreement": {"margin": 0.17, "all methods": {"on_each_member's_sign": {"agree": 2, "disagree": 0, "too_close_to_tell": 1}, "on_each_pair's_order": {"agree": 2, "disagree": 0, "too_close_to_tell": 1}}, "HSE06 against r²SCAN": {"on_each_member's_sign": {"agree": 2, "disagree": 0, "too_close_to_tell": 1}, "on_each_pair's_order": {"agree": 2, "disagree": 0, "too_close_to_tell": 1}, "mean_difference": -0.19, "mean_absolute_difference_as_percent_of_the_mean_size": 41.9, "mean_absolute_difference_in_changes_between_members_as_percent_of_their_mean_size": 8.3}, "DD-PBE0 against r²SCAN": {"on_each_member's_sign": {"agree": 2, "disagree": 0, "too_close_to_tell": 1}, "on_each_pair's_order": {"agree": 2, "disagree": 0, "too_close_to_tell": 1}, "mean_difference": -0.67, "mean_absolute_difference_as_percent_of_the_mean_size": 147.8, "mean_absolute_difference_in_changes_between_members_as_percent_of_their_mean_size": 40.0}, "HISS against r²SCAN": {"on_each_member's_sign": {"agree": 2, "disagree": 0, "too_close_to_tell": 1}, "on_each_pair's_order": {"agree": 2, "disagree": 0, "too_close_to_tell": 1}, "mean_difference": -0.65, "mean_absolute_difference_as_percent_of_the_mean_size": 143.4, "mean_absolute_difference_in_changes_between_members_as_percent_of_their_mean_size": 5.0}, "HSE06, relaxed against r²SCAN": {"on_each_member's_sign": {"agree": 2, "disagree": 0, "too_close_to_tell": 1}, "on_each_pair's_order": {"agree": 2, "disagree": 0, "too_close_to_tell": 1}, "mean_difference": -0.22, "mean_absolute_difference_as_percent_of_the_mean_size": 48.5, "mean_absolute_difference_in_changes_between_members_as_percent_of_their_mean_size": 5.0}}}, {"quantity": "the mean over sites of the barrier of the lowest hop found at charge +1 (from H on metal to a hydroxyl), in eV", "methods_and_checks": ["Plane-wave PAW DFT, in periodic amorphous cells of about 72 metal atoms that a learned potential quenched and r²SCAN relaxed. r²SCAN found the structures, and the hybrids are single points there. DD-PBE0 has 1/ε∞ of exact exchange, and HISS is a double range-separated hybrid. \"HSE06, relaxed\" is no single point, but has each structure converged again in HSE06. At each charge DFT relaxed starting structures about the site, and for a full shell that stayed there a learned potential proposed more. The lowest form at the site was taken, which needn't be the lowest in the cell. Where hops were searched, it then settled, step by step, into any lower minimum that it reaches with its electrons kept, either over less than 0.2 eV or, if that minimum is no hop away, by a way no higher than its lowest hop. Values are for the settled form unless they say otherwise. Only forms with the H on metal were searched, and a hydroxyl beside trapped electrons may lie lower. Further electrons count as the defect's if a metal within 4.2 Å of the H has a good share of them, so their trap may be a new bond beside it. Some starts at −1 moved metals or an O by 1 to 3 Å to make room for one, and how fast such a form arises is unknown. The learned potential followed up only the first round of those starts, and only where that gave a new or lower form. A hop moves an O or H by over 1.5 Å to another site, or changes what an H is bonded to. It keeps any trapped electrons at every minimum and saddle on its way, and in r²SCAN has a barrier back of at least 0.15 eV. Its barrier is r²SCAN's highest saddle over the start, with no zero-point energy or correction for images. Where it has several, those within 0.1 eV of that one were tested too, and some lower ones, as where its prefactor is large. Its rate adds the waiting time over any of them that lengthens the wait by a quarter or more in some method. An untested one may still be the slowest. A rate is along that one way, and counts no time in any minimum but the start. A hop's end may fall further. A single hop may be undone, so these aren't the activation energies of diffusion. A hop is a site's lowest of its sort in r²SCAN, even where the defect would sooner ionise. A site has no value where none of that sort was converged, and may have none where its search suggests a lower one, so those that have one needn't be typical. Nor has it one in a method in which the hop is shallow, with a filled level at its start or a counted saddle over the conduction edge or within 0.3 eV of it. Two sites of a cell that give the same values, as where they lead to one form, count once. The methods share their sites, so they can agree on a difference that is only the sites' scatter, and the margin is only about one standard error of a difference. Against the RPA at the same structures, 36 barriers of defects with H were on average 12% lower in r²SCAN, and 7 to 8% in HSE06 and DD-PBE0, while HISS's scattered by 12%. For 24 of bare vacancies, the root mean square difference was 5% in HSE06 and DD-PBE0, 10% in r²SCAN and 14% in HISS. Converged again in cells eight times as large, in r²SCAN at the lower cutoff, 61 barriers moved by 0.10 eV (root mean square; 12% of their mean), and most where the defect rearranges the film widely. Nine more had saddles whose filled level lay over r²SCAN's conduction edge or within 0.3 eV of it, and at least four of those ionised. Even with their electrons kept at the defect, the nine fell by 25% on average (17% in HSE06 at those structures), and two by over 75%. We found no measured barrier or rate that is known to be this defect's, so these values are unchecked. Models of films' anneals and transistors' drift that were built on like calculations have missed their tests against measurements."], "members": [{"member": "In:Ga:Zn = 0:2:1, cooled at 10 K/ps", "note": "Over 24 of 24 sites, with a standard error of about 0.07.", "r²SCAN": 1.31, "HSE06": 1.37, "DD-PBE0": 1.46, "HISS": 1.61, "HSE06, relaxed": 1.37}, {"member": "In:Ga:Zn = 1:2:1, cooled at 10 K/ps", "note": "Over 21 of 24 sites, with a standard error of about 0.07. In r²SCAN the defect would probably ionise first at 2 of them.", "r²SCAN": 1.23, "HSE06": 1.28, "DD-PBE0": 1.34, "HISS": 1.5, "HSE06, relaxed": 1.29}, {"member": "In:Ga:Zn = 3:2:1, cooled at 10 K/ps", "note": "Over 20 of 24 sites, with a standard error of about 0.07. In r²SCAN the defect would probably ionise first at 4 of them.", "r²SCAN": 1.16, "HSE06": 1.2, "DD-PBE0": 1.22, "HISS": 1.4, "HSE06, relaxed": 1.2}], "agreement": {"margin": 0.1, "all methods": {"on_each_member's_sign": {"agree": 3, "disagree": 0}, "on_each_pair's_order": {"agree": 1, "disagree": 0, "too_close_to_tell": 2}}, "HSE06 against r²SCAN": {"on_each_member's_sign": {"agree": 3, "disagree": 0}, "on_each_pair's_order": {"agree": 1, "disagree": 0, "too_close_to_tell": 2}, "mean_difference": 0.05, "mean_absolute_difference_as_percent_of_the_mean_size": 4.1, "mean_absolute_difference_in_changes_between_members_as_percent_of_their_mean_size": 13.3}, "DD-PBE0 against r²SCAN": {"on_each_member's_sign": {"agree": 3, "disagree": 0}, "on_each_pair's_order": {"agree": 1, "disagree": 0, "too_close_to_tell": 2}, "mean_difference": 0.107, "mean_absolute_difference_as_percent_of_the_mean_size": 8.6, "mean_absolute_difference_in_changes_between_members_as_percent_of_their_mean_size": 60.0}, "HISS against r²SCAN": {"on_each_member's_sign": {"agree": 3, "disagree": 0}, "on_each_pair's_order": {"agree": 1, "disagree": 0, "too_close_to_tell": 2}, "mean_difference": 0.27, "mean_absolute_difference_as_percent_of_the_mean_size": 21.9, "mean_absolute_difference_in_changes_between_members_as_percent_of_their_mean_size": 40.0}, "HSE06, relaxed against r²SCAN": {"on_each_member's_sign": {"agree": 3, "disagree": 0}, "on_each_pair's_order": {"agree": 1, "disagree": 0, "too_close_to_tell": 2}, "mean_difference": 0.0533, "mean_absolute_difference_as_percent_of_the_mean_size": 4.3, "mean_absolute_difference_in_changes_between_members_as_percent_of_their_mean_size": 13.3}}}, {"quantity": "the mean over sites of log10 of the rate per second of the lowest hop found at charge +1 (from H on metal to a hydroxyl), at 400 °C", "methods_and_checks": ["Plane-wave PAW DFT, in periodic amorphous cells of about 72 metal atoms that a learned potential quenched and r²SCAN relaxed. r²SCAN found the structures, and the hybrids are single points there. DD-PBE0 has 1/ε∞ of exact exchange, and HISS is a double range-separated hybrid. \"HSE06, relaxed\" is no single point, but has each structure converged again in HSE06. At each charge DFT relaxed starting structures about the site, and for a full shell that stayed there a learned potential proposed more. The lowest form at the site was taken, which needn't be the lowest in the cell. Where hops were searched, it then settled, step by step, into any lower minimum that it reaches with its electrons kept, either over less than 0.2 eV or, if that minimum is no hop away, by a way no higher than its lowest hop. Values are for the settled form unless they say otherwise. Only forms with the H on metal were searched, and a hydroxyl beside trapped electrons may lie lower. Further electrons count as the defect's if a metal within 4.2 Å of the H has a good share of them, so their trap may be a new bond beside it. Some starts at −1 moved metals or an O by 1 to 3 Å to make room for one, and how fast such a form arises is unknown. The learned potential followed up only the first round of those starts, and only where that gave a new or lower form. A hop moves an O or H by over 1.5 Å to another site, or changes what an H is bonded to. It keeps any trapped electrons at every minimum and saddle on its way, and in r²SCAN has a barrier back of at least 0.15 eV. Its barrier is r²SCAN's highest saddle over the start, with no zero-point energy or correction for images. Where it has several, those within 0.1 eV of that one were tested too, and some lower ones, as where its prefactor is large. Its rate adds the waiting time over any of them that lengthens the wait by a quarter or more in some method. An untested one may still be the slowest. A rate is along that one way, and counts no time in any minimum but the start. A hop's end may fall further. A single hop may be undone, so these aren't the activation energies of diffusion. A hop is a site's lowest of its sort in r²SCAN, even where the defect would sooner ionise. A site has no value where none of that sort was converged, and may have none where its search suggests a lower one, so those that have one needn't be typical. Nor has it one in a method in which the hop is shallow, with a filled level at its start or a counted saddle over the conduction edge or within 0.3 eV of it. Rates are from harmonic transition-state theory with quantum modes and no thermal expansion, times Skodje and Truhlar's tunnelling factor for a parabolic barrier. A prefactor is one saddle's rate divided by exp(−barrier/kT), so it includes the zero-point energy, which the barrier leaves out. Every method's rate has r²SCAN's prefactor, in which any other mode within 15 cm⁻¹ of zero counts as 15. Two sites of a cell that give the same values, as where they lead to one form, count once. The methods share their sites, so they can agree on a difference that is only the sites' scatter, and the margin is only about one standard error of a difference. Against the RPA at the same structures, 36 barriers of defects with H were on average 12% lower in r²SCAN, and 7 to 8% in HSE06 and DD-PBE0, while HISS's scattered by 12%. For 24 of bare vacancies, the root mean square difference was 5% in HSE06 and DD-PBE0, 10% in r²SCAN and 14% in HISS. Converged again in cells eight times as large, in r²SCAN at the lower cutoff, 61 barriers moved by 0.10 eV (root mean square; 12% of their mean), and most where the defect rearranges the film widely. Nine more had saddles whose filled level lay over r²SCAN's conduction edge or within 0.3 eV of it, and at least four of those ionised. Even with their electrons kept at the defect, the nine fell by 25% on average (17% in HSE06 at those structures), and two by over 75%. We found no measured barrier or rate that is known to be this defect's, so these values are unchecked. Models of films' anneals and transistors' drift that were built on like calculations have missed their tests against measurements."], "members": [{"member": "In:Ga:Zn = 0:2:1, cooled at 10 K/ps", "note": "Over 24 of 24 sites, with a standard error of about 0.48.", "r²SCAN": 4.1, "HSE06": 3.7, "DD-PBE0": 3.0, "HISS": 1.9, "HSE06, relaxed": 3.7}, {"member": "In:Ga:Zn = 1:2:1, cooled at 10 K/ps", "note": "Over 21 of 24 sites, with a standard error of about 0.49. In r²SCAN the defect would probably ionise first at 2 of them.", "r²SCAN": 4.8, "HSE06": 4.5, "DD-PBE0": 4.0, "HISS": 2.8, "HSE06, relaxed": 4.4}, {"member": "In:Ga:Zn = 3:2:1, cooled at 10 K/ps", "note": "Over 20 of 24 sites, with a standard error of about 0.46. In r²SCAN the defect would probably ionise first at 4 of them.", "r²SCAN": 5.2, "HSE06": 4.9, "DD-PBE0": 4.7, "HISS": 3.4, "HSE06, relaxed": 4.9}], "agreement": {"margin": 0.7, "all methods": {"on_each_member's_sign": {"agree": 3, "disagree": 0}, "on_each_pair's_order": {"agree": 1, "disagree": 0, "too_close_to_tell": 2}}, "HSE06 against r²SCAN": {"on_each_member's_sign": {"agree": 3, "disagree": 0}, "on_each_pair's_order": {"agree": 1, "disagree": 0, "too_close_to_tell": 2}, "mean_difference": -0.333, "mean_absolute_difference_as_percent_of_the_mean_size": 7.1, "mean_absolute_difference_in_changes_between_members_as_percent_of_their_mean_size": 9.1}, "DD-PBE0 against r²SCAN": {"on_each_member's_sign": {"agree": 3, "disagree": 0}, "on_each_pair's_order": {"agree": 1, "disagree": 0, "too_close_to_tell": 2}, "mean_difference": -0.8, "mean_absolute_difference_as_percent_of_the_mean_size": 17.0, "mean_absolute_difference_in_changes_between_members_as_percent_of_their_mean_size": 54.5}, "HISS against r²SCAN": {"on_each_member's_sign": {"agree": 3, "disagree": 0}, "on_each_pair's_order": {"agree": 1, "disagree": 0, "too_close_to_tell": 2}, "mean_difference": -2.0, "mean_absolute_difference_as_percent_of_the_mean_size": 42.6, "mean_absolute_difference_in_changes_between_members_as_percent_of_their_mean_size": 36.4}, "HSE06, relaxed against r²SCAN": {"on_each_member's_sign": {"agree": 3, "disagree": 0}, "on_each_pair's_order": {"agree": 1, "disagree": 0, "too_close_to_tell": 2}, "mean_difference": -0.367, "mean_absolute_difference_as_percent_of_the_mean_size": 7.8, "mean_absolute_difference_in_changes_between_members_as_percent_of_their_mean_size": 9.1}}}, {"quantity": "the mean over sites of the barrier of the lowest hop found at charge +1 (H moves among the metals), in eV", "methods_and_checks": ["Plane-wave PAW DFT, in periodic amorphous cells of about 72 metal atoms that a learned potential quenched and r²SCAN relaxed. r²SCAN found the structures, and the hybrids are single points there. DD-PBE0 has 1/ε∞ of exact exchange, and HISS is a double range-separated hybrid. \"HSE06, relaxed\" is no single point, but has each structure converged again in HSE06. At each charge DFT relaxed starting structures about the site, and for a full shell that stayed there a learned potential proposed more. The lowest form at the site was taken, which needn't be the lowest in the cell. Where hops were searched, it then settled, step by step, into any lower minimum that it reaches with its electrons kept, either over less than 0.2 eV or, if that minimum is no hop away, by a way no higher than its lowest hop. Values are for the settled form unless they say otherwise. Only forms with the H on metal were searched, and a hydroxyl beside trapped electrons may lie lower. Further electrons count as the defect's if a metal within 4.2 Å of the H has a good share of them, so their trap may be a new bond beside it. Some starts at −1 moved metals or an O by 1 to 3 Å to make room for one, and how fast such a form arises is unknown. The learned potential followed up only the first round of those starts, and only where that gave a new or lower form. A hop moves an O or H by over 1.5 Å to another site, or changes what an H is bonded to. It keeps any trapped electrons at every minimum and saddle on its way, and in r²SCAN has a barrier back of at least 0.15 eV. Its barrier is r²SCAN's highest saddle over the start, with no zero-point energy or correction for images. Where it has several, those within 0.1 eV of that one were tested too, and some lower ones, as where its prefactor is large. Its rate adds the waiting time over any of them that lengthens the wait by a quarter or more in some method. An untested one may still be the slowest. A rate is along that one way, and counts no time in any minimum but the start. A hop's end may fall further. A single hop may be undone, so these aren't the activation energies of diffusion. A hop is a site's lowest of its sort in r²SCAN, even where the defect would sooner ionise. A site has no value where none of that sort was converged, and may have none where its search suggests a lower one, so those that have one needn't be typical. Nor has it one in a method in which the hop is shallow, with a filled level at its start or a counted saddle over the conduction edge or within 0.3 eV of it. Two sites of a cell that give the same values, as where they lead to one form, count once. The methods share their sites, so they can agree on a difference that is only the sites' scatter, and the margin is only about one standard error of a difference. Against the RPA at the same structures, 36 barriers of defects with H were on average 12% lower in r²SCAN, and 7 to 8% in HSE06 and DD-PBE0, while HISS's scattered by 12%. For 24 of bare vacancies, the root mean square difference was 5% in HSE06 and DD-PBE0, 10% in r²SCAN and 14% in HISS. Converged again in cells eight times as large, in r²SCAN at the lower cutoff, 61 barriers moved by 0.10 eV (root mean square; 12% of their mean), and most where the defect rearranges the film widely. Nine more had saddles whose filled level lay over r²SCAN's conduction edge or within 0.3 eV of it, and at least four of those ionised. Even with their electrons kept at the defect, the nine fell by 25% on average (17% in HSE06 at those structures), and two by over 75%. We found no measured barrier or rate that is known to be this defect's, so these values are unchecked. Models of films' anneals and transistors' drift that were built on like calculations have missed their tests against measurements."], "members": [{"member": "In:Ga:Zn = 0:2:1, cooled at 10 K/ps", "note": "Over 22 of 24 sites, with a standard error of about 0.14.", "r²SCAN": 1.84, "HSE06": 1.89, "DD-PBE0": 1.94, "HISS": 2.06, "HSE06, relaxed": 1.89}, {"member": "In:Ga:Zn = 1:2:1, cooled at 10 K/ps", "note": "Over 15 of 24 sites, with a standard error of about 0.12. In r²SCAN the defect would probably ionise first at 1 of them.", "r²SCAN": 1.58, "HSE06": 1.61, "DD-PBE0": 1.62, "HISS": 1.69, "HSE06, relaxed": 1.61}, {"member": "In:Ga:Zn = 3:2:1, cooled at 10 K/ps", "note": "Over 19 of 24 sites, with a standard error of about 0.16. In r²SCAN the defect would probably ionise first at 4 of them.", "r²SCAN": 1.56, "HSE06": 1.54, "DD-PBE0": 1.54, "HISS": 1.59, "HSE06, relaxed": 1.54}], "agreement": {"margin": 0.22, "all methods": {"on_each_member's_sign": {"agree": 3, "disagree": 0}, "on_each_pair's_order": {"agree": 2, "disagree": 0, "too_close_to_tell": 1}}, "HSE06 against r²SCAN": {"on_each_member's_sign": {"agree": 3, "disagree": 0}, "on_each_pair's_order": {"agree": 2, "disagree": 0, "too_close_to_tell": 1}, "mean_difference": 0.02, "mean_absolute_difference_as_percent_of_the_mean_size": 2.0, "mean_absolute_difference_in_changes_between_members_as_percent_of_their_mean_size": null}, "DD-PBE0 against r²SCAN": {"on_each_member's_sign": {"agree": 3, "disagree": 0}, "on_each_pair's_order": {"agree": 2, "disagree": 0, "too_close_to_tell": 1}, "mean_difference": 0.04, "mean_absolute_difference_as_percent_of_the_mean_size": 3.2, "mean_absolute_difference_in_changes_between_members_as_percent_of_their_mean_size": null}, "HISS against r²SCAN": {"on_each_member's_sign": {"agree": 3, "disagree": 0}, "on_each_pair's_order": {"agree": 2, "disagree": 0, "too_close_to_tell": 1}, "mean_difference": 0.12, "mean_absolute_difference_as_percent_of_the_mean_size": 7.2, "mean_absolute_difference_in_changes_between_members_as_percent_of_their_mean_size": null}, "HSE06, relaxed against r²SCAN": {"on_each_member's_sign": {"agree": 3, "disagree": 0}, "on_each_pair's_order": {"agree": 2, "disagree": 0, "too_close_to_tell": 1}, "mean_difference": 0.02, "mean_absolute_difference_as_percent_of_the_mean_size": 2.0, "mean_absolute_difference_in_changes_between_members_as_percent_of_their_mean_size": null}}}, {"quantity": "the mean over sites of log10 of the rate per second of the lowest hop found at charge +1 (H moves among the metals), at 400 °C", "methods_and_checks": ["Plane-wave PAW DFT, in periodic amorphous cells of about 72 metal atoms that a learned potential quenched and r²SCAN relaxed. r²SCAN found the structures, and the hybrids are single points there. DD-PBE0 has 1/ε∞ of exact exchange, and HISS is a double range-separated hybrid. \"HSE06, relaxed\" is no single point, but has each structure converged again in HSE06. At each charge DFT relaxed starting structures about the site, and for a full shell that stayed there a learned potential proposed more. The lowest form at the site was taken, which needn't be the lowest in the cell. Where hops were searched, it then settled, step by step, into any lower minimum that it reaches with its electrons kept, either over less than 0.2 eV or, if that minimum is no hop away, by a way no higher than its lowest hop. Values are for the settled form unless they say otherwise. Only forms with the H on metal were searched, and a hydroxyl beside trapped electrons may lie lower. Further electrons count as the defect's if a metal within 4.2 Å of the H has a good share of them, so their trap may be a new bond beside it. Some starts at −1 moved metals or an O by 1 to 3 Å to make room for one, and how fast such a form arises is unknown. The learned potential followed up only the first round of those starts, and only where that gave a new or lower form. A hop moves an O or H by over 1.5 Å to another site, or changes what an H is bonded to. It keeps any trapped electrons at every minimum and saddle on its way, and in r²SCAN has a barrier back of at least 0.15 eV. Its barrier is r²SCAN's highest saddle over the start, with no zero-point energy or correction for images. Where it has several, those within 0.1 eV of that one were tested too, and some lower ones, as where its prefactor is large. Its rate adds the waiting time over any of them that lengthens the wait by a quarter or more in some method. An untested one may still be the slowest. A rate is along that one way, and counts no time in any minimum but the start. A hop's end may fall further. A single hop may be undone, so these aren't the activation energies of diffusion. A hop is a site's lowest of its sort in r²SCAN, even where the defect would sooner ionise. A site has no value where none of that sort was converged, and may have none where its search suggests a lower one, so those that have one needn't be typical. Nor has it one in a method in which the hop is shallow, with a filled level at its start or a counted saddle over the conduction edge or within 0.3 eV of it. Rates are from harmonic transition-state theory with quantum modes and no thermal expansion, times Skodje and Truhlar's tunnelling factor for a parabolic barrier. A prefactor is one saddle's rate divided by exp(−barrier/kT), so it includes the zero-point energy, which the barrier leaves out. Every method's rate has r²SCAN's prefactor, in which any other mode within 15 cm⁻¹ of zero counts as 15. Two sites of a cell that give the same values, as where they lead to one form, count once. The methods share their sites, so they can agree on a difference that is only the sites' scatter, and the margin is only about one standard error of a difference. Against the RPA at the same structures, 36 barriers of defects with H were on average 12% lower in r²SCAN, and 7 to 8% in HSE06 and DD-PBE0, while HISS's scattered by 12%. For 24 of bare vacancies, the root mean square difference was 5% in HSE06 and DD-PBE0, 10% in r²SCAN and 14% in HISS. Converged again in cells eight times as large, in r²SCAN at the lower cutoff, 61 barriers moved by 0.10 eV (root mean square; 12% of their mean), and most where the defect rearranges the film widely. Nine more had saddles whose filled level lay over r²SCAN's conduction edge or within 0.3 eV of it, and at least four of those ionised. Even with their electrons kept at the defect, the nine fell by 25% on average (17% in HSE06 at those structures), and two by over 75%. We found no measured barrier or rate that is known to be this defect's, so these values are unchecked. Models of films' anneals and transistors' drift that were built on like calculations have missed their tests against measurements."], "members": [{"member": "In:Ga:Zn = 0:2:1, cooled at 10 K/ps", "note": "Over 22 of 24 sites, with a standard error of about 0.98.", "r²SCAN": -0.4, "HSE06": -0.8, "DD-PBE0": -1.1, "HISS": -2.1, "HSE06, relaxed": -0.8}, {"member": "In:Ga:Zn = 1:2:1, cooled at 10 K/ps", "note": "Over 14 of 24 sites, with a standard error of about 1.07. In r²SCAN the defect would probably ionise first at 1 of them.", "r²SCAN": 1.9, "HSE06": 1.7, "DD-PBE0": 1.6, "HISS": 1.1, "HSE06, relaxed": 1.7}, {"member": "In:Ga:Zn = 3:2:1, cooled at 10 K/ps", "note": "Over 19 of 24 sites, with a standard error of about 1.04. In r²SCAN the defect would probably ionise first at 4 of them. At 1 of the 24 sites the hop is too fast for the theory in some method, and the mean takes its formula's rate all the same, up to kT/h.", "r²SCAN": 1.6, "HSE06": 1.7, "DD-PBE0": 1.7, "HISS": 1.4, "HSE06, relaxed": 1.7}], "agreement": {"margin": 1.51, "all methods": {"on_each_member's_sign": {"agree": 0, "disagree": 0, "too_close_to_tell": 3}, "on_each_pair's_order": {"agree": 2, "disagree": 0, "too_close_to_tell": 1}}, "HSE06 against r²SCAN": {"on_each_member's_sign": {"agree": 2, "disagree": 0, "too_close_to_tell": 1}, "on_each_pair's_order": {"agree": 2, "disagree": 0, "too_close_to_tell": 1}, "mean_difference": -0.167, "mean_absolute_difference_as_percent_of_the_mean_size": null, "mean_absolute_difference_in_changes_between_members_as_percent_of_their_mean_size": 21.7}, "DD-PBE0 against r²SCAN": {"on_each_member's_sign": {"agree": 2, "disagree": 0, "too_close_to_tell": 1}, "on_each_pair's_order": {"agree": 2, "disagree": 0, "too_close_to_tell": 1}, "mean_difference": -0.3, "mean_absolute_difference_as_percent_of_the_mean_size": null, "mean_absolute_difference_in_changes_between_members_as_percent_of_their_mean_size": 34.8}, "HISS against r²SCAN": {"on_each_member's_sign": {"agree": 0, "disagree": 0, "too_close_to_tell": 3}, "on_each_pair's_order": {"agree": 2, "disagree": 0, "too_close_to_tell": 1}, "mean_difference": -0.9, "mean_absolute_difference_as_percent_of_the_mean_size": null, "mean_absolute_difference_in_changes_between_members_as_percent_of_their_mean_size": 65.2}, "HSE06, relaxed against r²SCAN": {"on_each_member's_sign": {"agree": 2, "disagree": 0, "too_close_to_tell": 1}, "on_each_pair's_order": {"agree": 2, "disagree": 0, "too_close_to_tell": 1}, "mean_difference": -0.167, "mean_absolute_difference_as_percent_of_the_mean_size": null, "mean_absolute_difference_in_changes_between_members_as_percent_of_their_mean_size": 21.7}}}]}